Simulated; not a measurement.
{"formula": "Ag8SnSe6", "space_group": "Pmn2_1", "property": "band gap", "method": {"name": "HSE06, without phonons or spin–orbit coupling, but for the values that name the coupling", "program": "dft", "known_error": "In our tests on 80 compounds of Cu or Ag, HSE06 missed the measured gap by 0.35 eV on average, and was usually too narrow."}, "notes": ["The change that spin–orbit coupling makes to the gap is from HSE06 made self-consistent with it.", "The remaining notes are on the crystal's structure and ground state.", "A crystal with this formula and space group has been made, but this one began from another, predicted structure, and needn't have the same arrangement of atoms."], "structure": {"cell": {"a": 8.06, "b": 7.844, "c": 11.019}, "sites": [["Ag", "2a", 0, 0.1218, 0], ["Ag", "2a", 0, 0.2104, 0.429], ["Ag", "4b", 0.1922, 0.0343, 0.2228], ["Ag", "4b", 0.2176, 0.6667, 0.0982], ["Ag", "4b", 0.2121, 0.6118, 0.824], ["Sn", "2a", 0, 0.7487, 0.475], ["Se", "2a", 0, 0.0051, 0.6129], ["Se", "2a", 0, 0.3131, 0.2028], ["Se", "2a", 0, 0.5004, 0.6221], ["Se", "2a", 0, 0.7912, 0.9556], ["Se", "4b", 0.2404, 0.2536, 0.8478]], "relaxed_in": "r²SCAN", "starting_structure": "a calculated one from the Open Quantum Materials Database"}, "values": {"band_gap_eV": 0.83, "gap_type": "direct", "valence_top_at": "Γ", "conduction_bottom_at": "Γ", "least_direct_gap_eV": 0.83, "band_gap_with_spin_orbit_eV": 0.8, "least_direct_gap_with_spin_orbit_eV": 0.8}, "measured": ["Measured: band gap 0.8 eV (powder, optical absorption).", "Measured: band gap 0.83 eV (optical absorption edge).", "Measured: band gap 0.82 eV."], "ground_state": {"method": "r²SCAN", "program": "dft", "energy_above_hull_meV_per_atom": 0, "band_gap_eV": 0.37, "band_gap_with_spin_orbit_eV": 0.35, "magnetic_order": "none"}, "run_times": {"this_property": ["HSE06 single point with band energies, 2 runs (30 atoms): 54 s (8 k-points, bands at 1 k-point) and 2.2 min (24 k-points, bands at 5 k-points) on 32 vCPUs (Intel Xeon).", "HSE06 single point (30 atoms, 24 k-points): 1.7 min on 32 vCPUs (Intel Xeon).", "HSE06+SOC single point with band energies (30 atoms, 8 k-points, bands at 1 k-point): 12 min on 32 vCPUs (Intel Xeon).", "Together these used 9.0 vCPU-hours."]}}